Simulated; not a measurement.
{"formula": "C6H14Cl4N2Pd", "space_group": "P-1", "property": "band gap", "method": {"name": "HSE06, without phonons or spin–orbit coupling, but for the values that name the coupling", "program": "dft", "known_error": ""}, "notes": ["If this gap lies between the filled and the empty d levels of Pd, excitations within that shell can absorb light far below it.", "Coordinates of k are in the reciprocal axes of the conventional cell."], "structure": {"cell": {"a": 6.576, "b": 6.831, "c": 13.34, "alpha": 77.58, "beta": 81.57, "gamma": 72.54}, "sites": [["N", "2i", 0.179, 0.4867, 0.176], ["N", "2i", 0.4093, 0.329, 0.3213], ["H", "2i", 0.0329, 0.6569, 0.725], ["H", "2i", 0.0801, 0.3848, 0.7233], ["H", "2i", 0.084, 0.5534, 0.1153], ["H", "2i", 0.1429, 0.2888, 0.4241], ["H", "2i", 0.1755, 0.5462, 0.3965], ["H", "2i", 0.2117, 0.7675, 0.2012], ["H", "2i", 0.2141, 0.1917, 0.1414], ["H", "2i", 0.3618, 0.5607, 0.7828], ["H", "2i", 0.3477, 0.0542, 0.306], ["H", "2i", 0.3937, 0.6588, 0.1016], ["H", "2i", 0.4324, 0.2983, 0.0939], ["H", "2i", 0.4061, 0.9088, 0.7588], ["H", "2i", 0.5023, 0.3945, 0.6929], ["H", "2i", 0.5063, 0.2649, 0.3821], ["Pd", "1a", 0, 0, 0], ["Pd", "1b", 0, 0, 0.5], ["C", "2i", 0.0406, 0.4664, 0.2752], ["C", "2i", 0.1831, 0.411, 0.3636], ["C", "2i", 0.317, 0.2754, 0.1595], ["C", "2i", 0.3174, 0.6241, 0.1788], ["C", "2i", 0.4254, 0.1669, 0.2584], ["C", "2i", 0.4833, 0.5064, 0.256], ["Cl", "2i", 0.0604, 0.0324, 0.6611], ["Cl", "2i", 0.1581, 0.6918, 0.9389], ["Cl", "2i", 0.2567, 0.1502, 0.9041], ["Cl", "2i", 0.3387, 0.7698, 0.4851]], "relaxed_in": "r²SCAN+rVV10", "starting_structure": "a measured one from the Crystallography Open Database"}, "values": {"band_gap_eV": 3.17, "gap_type": "direct", "valence_top_at": "zone-boundary point k = (0.5, 0.5, 0.5)", "conduction_bottom_at": "zone-boundary point k = (0.5, 0.5, 0.5)", "least_direct_gap_eV": 3.17, "band_gap_with_spin_orbit_eV": 3.12}, "ground_state": {"method": "r²SCAN+rVV10", "program": "dft", "energy_above_hull_meV_per_atom": 132, "band_gap_eV": 1.83, "magnetic_order": "none"}, "notes_on_the_results": {"notes": ["The valence bands are as high at the zone-boundary point k = (0.5, 0, 0), to within 0.01 eV.", "The conduction bands are as low at a point near k = (0.28, 0.27, 0.5), to within 0.01 eV.", "The gap with spin–orbit coupling is HSE06's, less the 0.05 eV that the coupling takes from the gap in r²SCAN on this structure."]}, "run_times": {"this_property": ["HSE06 single point with band energies (54 atoms, 24 k-points, bands at 5 k-points): 52 s on 32 vCPUs (Intel Xeon).", "r²SCAN single point, 2 runs (54 atoms): 12 s (24 k-points) and 12 s (80 k-points) on 16 vCPUs.", "r²SCAN single point with band energies, 2 runs (54 atoms, 24 k-points): 15 s (bands at 78 k-points) and 27 s (bands at 60 k-points) on 16 vCPUs.", "r²SCAN+SOC single point with band energies (54 atoms, 24 k-points, with a search for the band edges over many further k-points): 39 s on 16 vCPUs (Intel Xeon).", "Together these used 56 vCPU-minutes.", "Of these, the runs added for a study of the band edges with spin–orbit coupling (methods run: r²SCAN, r²SCAN+SOC) used 28 vCPU-minutes.", "A calculation may also rest on runs that weren't added for it."]}}